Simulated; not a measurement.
{"formula": "Ni2HfSn", "space_group": "Fm-3m", "property": "the elastic constants, and the bulk, shear and Young's moduli, in HSE06+D3", "method": {"name": "small strains in HSE06, starting from the crystal as relaxed in HSE06+D3", "program": "dft", "run_in": "HSE06+D3", "as_run": ["The DFT code strained the relaxed crystal in HSE06+D3. Its stresses are corrected for a coarse k-mesh by runs of r²SCAN+rVV10. r²SCAN has next to no gap there, so that correction is rough."], "in_general": "The crystal is relaxed in HSE06, with D3 dispersion if its ground state is in HSE06+D3 or has layers, chains or molecules, and strained slightly along each independent direction, in its magnetic order. Each cell's atoms are relaxed on a coarse k-mesh, and r²SCAN's change of stress on a fine one corrects for that, except in magnetic, correlated or nearly gapless insulators. The moduli are Hill's means at 0 K. The DFT code relaxes the crystal and each strained cell's atoms, and gives the stresses. Our own scripts combine them and fit the constants.", "caveats": ["Those differ slightly, which adds to the error of any difference between the runs, and can by itself fail a check."]}, "caution": "Some of these results are doubtful; see the notes after them.", "values": {"bulk_modulus_in_HSE06+D3_in_GPa": 186, "shear_modulus_in_HSE06+D3_in_GPa": 74, "Young's_modulus_in_HSE06+D3_in_GPa": 195}, "structure": {"cell": {"a": 6.14}, "sites": [["Ni", "8c", 0.25, 0.25, 0.25], ["Hf", "4a", 0, 0, 0], ["Sn", "4b", 0.5, 0.5, 0.5]], "relaxed_in": "HSE06+D3", "starting_structure": "a measured one from the Crystallography Open Database"}, "notes_on_the_results": {"notes": ["The DFT code strained the relaxed crystal in HSE06+D3. Its stresses are corrected for a coarse k-mesh by runs of r²SCAN+rVV10. r²SCAN has next to no gap there, so that correction is rough.", "Elastic constants in GPa (atoms relaxed under strains of about 2%): C₁₁ = 244, C₁₂ = 157, C₄₄ = 106.", "A polycrystal, by Hill's mean: bulk modulus 186 GPa, shear modulus 73.8 GPa, Young's modulus 195 GPa, Poisson's ratio 0.32.", "With 512 k-points on the coarse mesh in place of 343, the bulk and shear moduli are 186 and 73.4 GPa, and single strains' stiffnesses move by up to 1%.", "Held at the hybrid's lattice and not its own, and with its atoms relaxed, r²SCAN+rVV10 gives a bulk modulus of 202 GPa and a shear modulus of 66.3 GPa."], "on_the_method": {"caveats": ["With 512 k-points on the coarse mesh in place of 343, the bulk and shear moduli are 186 and 73.4 GPa, and single strains' stiffnesses move by up to 1%."]}}, "run_times": {"this_calculation": ["r²SCAN+rVV10 relaxation in a fixed cell for the elastic constants, 3 runs (4 atoms, 17×17×17 k-mesh): from 15 s (1 step) to 55 s (3 steps) on 16 vCPUs, summing to 1.7 min.", "HSE06+D3 relaxation in a fixed cell for the elastic constants, 2 runs (4 atoms, 7×7×7 k-mesh, 2 steps): 85 s to 2.9 min each on 16 vCPUs.", "r²SCAN+rVV10 single point for the elastic constants, 4 runs (4 atoms): from 5 s to 11 s (both of those: 8×8×8 k-mesh) on 4 vCPUs, summing to 34 s.", "r²SCAN+rVV10 single point for the elastic constants, 2 runs (4 atoms, 17×17×17 k-mesh): 8 to 11 s each on 16 vCPUs (AMD EPYC).", "HSE06+D3 single point for the elastic constants, 2 runs (4 atoms, 8×8×8 k-mesh): 59 s to 2.7 min each on 16 vCPUs.", "Together these used 2.7 vCPU-hours."]}}